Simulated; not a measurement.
{"formula": "Tl6SI4", "space_group": "P4/mnc", "property": "relaxed structure and ground state", "method": {"name": "PBE", "program": "dft", "in_general": "The crystal is relaxed with density functional theory in a plane-wave PAW code, using PBE, a GGA functional, with spin. DFT starts from a learned potential's guess (PET-MAD or PET-OMat) where that lies near the starting structure, and from the starting structure too where the guess goes far. A few collinear magnetic orders are tried wherever a moment survives, and the relaxation keeps the starting symmetry unless such an order lowers it. All this is at 0 K, for perfectly ordered crystals, without zero-point energy, spin–orbit coupling, a Hubbard U or long-range dispersion forces.", "caveats": ["Spin–orbit coupling, which is left out, may narrow this gap. In our tests on 202 insulators with thallium, pooled over methods from PBE and r²SCAN to hybrids and G₀W₀, it took 0.15 eV off the gap in the median, and up to 1.0."]}, "structure": {"cell": {"a": 9.56, "c": 9.957}, "sites": [["Tl", "4e", 0, 0, 0.2933], ["Tl", "8h", 0.0893, 0.3009, 0], ["S", "2a", 0, 0, 0], ["I", "8g", 0.1755, 0.6755, 0.25]], "relaxed_in": "PBE", "starting_structure": "a measured one from the Crystallography Open Database", "before_relaxation": {"space_group": "P4/mnc", "cell": {"a": 9.176, "c": 9.588}, "sites": [["Tl", "4e", 0, 0, 0.2984], ["Tl", "8h", 0.1076, 0.3101, 0], ["S", "2a", 0, 0, 0], ["I", "8g", 0.1623, 0.6623, 0.25]]}}, "values": {"volume_Å3_per_atom": 41.36, "density_g_per_cm3": 6.45, "formation_energy_eV_per_atom": -0.597, "band_gap_eV": 1.83, "least_direct_gap_eV": 1.83, "magnetic_order": "none"}, "measured": ["Measured at an unlisted temperature: a = 9.176 Å and c = 9.588 Å (Nguyen et al., Chemistry of Materials, 2013; COD 4001792). The relaxed volume is 12.7% larger. In the measured cell, the relaxed fractional coordinates put every atom within 0.19 Å of its measured place."], "notes_on_the_results": {"notes": ["Relaxed Tl₆SI₄: space group P4/mnc, 22 atoms in the primitive cell, 41.36 Å³ per atom, 6.45 g/cm³", "Neighbours: Tl1 has 1 S at 2.92 Å and 4 I at 3.55 Å. Tl2 has 1 S at 3.00 Å and 4 I at 3.56 Å. S has 6 Tl (2 at 2.92 and 4 at 3.00 Å). I has 6 Tl (2 at 3.55 and 4 at 3.56 Å).", "Formation energy: −0.597 eV per atom, from hcp Tl (space group P6_3/mmc), orthorhombic S₈ (space group Fddd) and solid I₂ (space group Cmce).", "Magnetism: no moments survive from a start with parallel spins.", "Band gap (PBE): 1.83 eV, direct, at Γ. Spin–orbit coupling, which is left out, may narrow this gap. In our tests on 202 insulators with thallium, pooled over methods from PBE and r²SCAN to hybrids and G₀W₀, it took 0.15 eV off the gap in the median, and up to 1.0."]}, "run_times": {"this_calculation": ["PBE single point (22 atoms, 3×3×3 k-mesh, spin-polarised): 20 s on 4 vCPUs (AMD EPYC).", "PBE relaxation, 2 runs (22 atoms): 14 s (3×3×3 k-mesh, 6 steps) and 16 s (54 k-points, 2 steps) on 16 vCPUs (Intel Xeon).", "PBE single point with band energies (22 atoms, 3×3×3 k-mesh, bands at 30 k-points): 13 s on 16 vCPUs (AMD EPYC).", "PBE single point with band energies (22 atoms, 3×3×3 k-mesh, bands at 3 k-points): 10 s on 4 vCPUs (AMD EPYC).", "Together these used 13 vCPU-minutes."]}}